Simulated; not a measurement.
{"formula": "EuIrGe3", "space_group": "I4mm", "property": "the elastic constants, and the bulk, shear and Young's moduli, in HSE06", "method": {"name": "small strains in HSE06, starting from the crystal as relaxed in HSE06", "program": "dft", "run_in": "HSE06", "in_general": "The crystal is relaxed in HSE06, with D3 dispersion if its ground state is in HSE06+D3 or has layers, chains or molecules, and strained slightly along each independent direction, in its magnetic order. Each cell's atoms are relaxed on a coarse k-mesh, and r²SCAN's change of stress on a fine one corrects for that, except in magnetic, correlated or nearly gapless insulators. The moduli are Hill's means at 0 K. The DFT code relaxes the crystal and each strained cell's atoms, and gives the stresses. Our own scripts combine them and fit the constants.", "caveats": ["Those differ slightly, which adds to the error of any difference between the runs, and can by itself fail a check."]}, "values": {"bulk_modulus_in_HSE06_in_GPa": 98, "shear_modulus_in_HSE06_in_GPa": 47, "Young's_modulus_in_HSE06_in_GPa": 121}, "structure": {"cell": {"a": 4.445, "c": 10.037}, "sites": [["Eu", "2a", 0, 0, 0], ["Ir", "2a", 0, 0, 0.3479], ["Ge", "2a", 0, 0, 0.5853], ["Ge", "4b", 0, 0.5, 0.245]], "relaxed_in": "HSE06", "starting_structure": "a calculated one from the Materials Project"}, "notes_on_the_results": {"notes": ["The DFT code strained the relaxed crystal in HSE06. Its largest moment is 6.89 μB. Its stresses are corrected for a coarse k-mesh by runs of r²SCAN. r²SCAN has next to no gap there, so a second coarse mesh checks that correction.", "Elastic constants in GPa (atoms relaxed under strains of about 2%, x along a and y in the plane of a and b): C₁₁ = 167, C₁₂ = 49.2, C₁₃ = 70.8, C₃₃ = 172, C₄₄ = 42.2, C₆₆ = 45.8.", "A polycrystal, by Hill's mean: bulk modulus 98.4 GPa, shear modulus 46.7 GPa, Young's modulus 121 GPa, Poisson's ratio 0.30.", "With 243 k-points on the coarse mesh in place of 147, the bulk and shear moduli are 98.5 and 48.2 GPa, and single strains' stiffnesses move by up to 7%.", "Held at HSE06's lattice and not its own, and with its atoms relaxed, r²SCAN gives a bulk modulus of 98.9 GPa and a shear modulus of 46.6 GPa."], "on_the_method": {"caveats": ["The DFT code strained the relaxed crystal in HSE06. Its largest moment is 6.89 μB. Its stresses are corrected for a coarse k-mesh by runs of r²SCAN.", "With 243 k-points on the coarse mesh in place of 147, the bulk and shear moduli are 98.5 and 48.2 GPa, and single strains' stiffnesses move by up to 7%."]}}, "run_times": {"this_calculation": ["r²SCAN relaxation in a fixed cell for the elastic constants, 5 runs (5 atoms, 15×15×15 k-mesh, spin-polarised): from 3.5 min (3 steps) to 12 min (5 steps) on 16 vCPUs, summing to 35 min.", "HSE06 relaxation in a fixed cell for the elastic constants, 5 runs (5 atoms, 147 k-points, spin-polarised): from 5.7 min (4 steps) to 1.8 h (5 steps) on 16 vCPUs, summing to 2.4 h.", "r²SCAN single point for the elastic constants, 9 runs (5 atoms, spin-polarised): from 15 s (147 k-points) to 32 s (243 k-points) on 4 vCPUs (Intel Xeon), summing to 3.8 min.", "r²SCAN single point for the elastic constants, 5 runs (5 atoms, 15×15×15 k-mesh, spin-polarised): 2.0 to 4.5 min each on 16 vCPUs, summing to 16 min.", "HSE06 single point for the elastic constants, 4 runs (5 atoms, 243 k-points, spin-polarised): 4.7 to 5.2 min each on 16 vCPUs (Intel Xeon), summing to 20 min.", "Together these used 57 vCPU-hours."]}}